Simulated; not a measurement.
{"formula": "Al2BiSb", "space_group": "I-42d", "property": "point defect", "of": {"defect": "Si on Al's site"}, "method": {"name": "HSE06 supercell at one k-point, with the atoms held where r²SCAN+rVV10 left them after a search in PBEsol, and corrected for its size", "program": "VASP 6.6.1, with our DFT code for the band gap and the permittivities, and pydefect 0.10.1 for the correction"}, "notes": ["Charges from +1 to −3 were calculated, in a supercell of 48 atoms whose images lie 11.7 Å apart. There, at one mean-value k-point, away from Γ, VASP relaxed 18 defect structures with PBEsol, and then, with r²SCAN+rVV10, the best at each charge that the defect held. A relaxation stops, often at its first step in the second functional, once it is predicted to gain under 4 meV more in the first or 8 meV in the second, and that gain is counted. One that runs out of steps may have up to 50 meV left. The size correction (after Kumagai and Oba) uses a static permittivity of 13.4.", "Only the nearest neighbours are listed, so longer bonds may be left out.", "The remaining notes are on the crystal's structure and ground state.", "The ground state's two gaps alone don't show whether spin–orbit coupling has inverted the bands.", "Without spin–orbit coupling, the gap in r²SCAN+rVV10 of a compound of Pb, Bi or Po can be far wider than the real one, as it is in PbTe and Bi₂Te₃.", "With spin–orbit coupling a gap in r²SCAN+rVV10 is usually too narrow, unless the bands are inverted, so it needn't be nearer the real one than the gap without."], "caution": "Some of these results are doubtful; see the notes after them.", "values": {"host_band_gap_eV": 1.26, "stable_charges": [1, -1], "further_charges_may_be_stable": true, "transition_levels": [{"charges": "+1/-1", "above_valence_band_eV": 1.21, "below_conduction_band_eV": 0.05}]}, "structure": {"cell": {"a": 6.247, "c": 12.489}, "sites": [["Al", "8d", 0.2591, 0.25, 0.125], ["Bi", "4a", 0, 0, 0], ["Sb", "4b", 0, 0, 0.5]], "relaxed_in": "r²SCAN+rVV10", "starting_structure": "a calculated one from the Alexandria database"}, "ground_state": {"method": "r²SCAN+rVV10", "program": "our DFT code", "energy_above_hull_meV_per_atom": 14, "magnetic_order": "none"}, "notes_on_the_results": {"notes": ["VASP then ran HSE06 on four of the defect's structures and on the perfect cell, with the atoms held. Those are the states that were stable in r²SCAN or might become so, and the hybrid hasn't tested any other charge. The valence-band top is the perfect cell's highest level, moved by r²SCAN's step from its k-point to the true top, and the gap of 1.3 eV is HSE06's by our DFT code. These values leave out spin–orbit coupling, which narrows the ground state's gap by 0.39 eV.", "As the Fermi level rises through the gap, the defect's charge goes from +1 to −1. (+1/−1) lies 1.21 eV above the valence-band top and 0.05 eV below the conduction-band bottom. It takes more than one electron at once, but there the charge 0 lies 0.04 eV higher by a hydrogen-like estimate, so near that a negative U isn't shown.", "Counting from the valence-band top, the study from r²SCAN+rVV10's energies, in the same gap, has (+1/−1) at 1.13 eV.", "At a charge of +1, it has 2 Sb at 2.62 Å and 2 Bi at 2.71 Å, where Al had 2 Sb at 2.67 Å and 2 Bi at 2.74 Å. At a charge of −1, it has 2 Sb at 2.67 Å, 1 Bi at 2.75 Å and 3 Al at 3.02 to 3.23 Å, where Al had 2 Sb at 2.67 Å and 2 Bi at 2.74 Å (of which 1 Bi is now 4.06 Å away), and lies 1.7 Å off the site.", "The level (+1/−1) lies so near the conduction-band bottom that the charge −1 may not be stable."], "on_the_method": {"known_error": "Twenty donors' levels were 0.13 eV from measured ones on average, but the eight deeper than 0.1 eV were 0.3 off and the worst 1.2."}}, "run_times": {"this_property": ["Our DFT code, r²SCAN single point, 2 runs (8 atoms): 5 s (36 k-points) and 8 s (147 k-points) on 4 vCPUs (AMD EPYC).", "Our DFT code, r²SCAN single point with band energies, 2 runs (8 atoms, 36 k-points): 6 s (bands at 14 k-points) and 10 s (bands at 49 k-points) on 4 vCPUs (AMD EPYC).", "Our DFT code, HSE06 single point with band energies (8 atoms, 75 k-points, bands at 3 k-points): 60 s on 16 vCPUs (AMD EPYC).", "Our DFT code, r²SCAN single point with band energies (8 atoms, 75 k-points, bands at 4 k-points): 6 s on 4 vCPUs (AMD EPYC).", "Our DFT code, r²SCAN DFPT Γ-point phonons, permittivity and Born charges with their ground state (8 atoms, 5×5×5 k-mesh, 9×9×9 k-mesh for the density and further k-points of its own for the field's response): 75 s on 16 vCPUs (AMD EPYC).", "pydefect, finite-size charge corrections, 22 runs: 2 to 4 s each on 4 vCPUs (Intel Xeon), summing to 54 s.", "Its runs, timed or not, include those on the perfect crystal, and the semilocal search for the defect's structures."]}}